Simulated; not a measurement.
{"formula": "AcGaRuO6", "space_group": "P-31c", "property": "electric field gradients and quadrupole couplings", "method": {"name": "r²SCAN", "program": "dft", "known_error": "In our tests on 74 crystals, none a known magnet or with a U, 83 quadrupole couplings lay typically 10% from the measured ones, but small ones can be far off, and in four salts with nearly degenerate d orbitals Fe's Mössbauer splittings were mostly 1.6 to 3 times too large."}, "notes": ["The gradients are for atoms at rest. Vzz is the tensor's principal value of largest size. A coupling is the size of eQVzz/h, for the isotope's tabulated quadrupole moment Q (Stone, IAEA, INDC(NDS)-0833, 2021).", "We haven't compared a gradient at Ac with measurement, so the known error doesn't cover it.", "The values leave out spin–orbit coupling.", "The remaining notes are on the crystal's structure and ground state.", "The magnetic orders were compared without spin–orbit coupling, which is strong on Ru, and can change which is lowest.", "r²SCAN can choose the wrong magnetic order, or give one to a crystal that really has none."], "caution": "The crystal's structure or ground state is in some doubt; see the notes after the results.", "structure": {"cell": {"a": 5.165, "c": 10.64}, "sites": [["Ga", "2c", "1/3", "2/3", 0.25], ["Ac", "2b", 0, 0, 0], ["Ru", "2d", "2/3", "1/3", 0.25], ["O", "12i", 0.0085, 0.3903, 0.6471]], "relaxed_in": "r²SCAN", "starting_structure": "a calculated one from the Alexandria database"}, "values": {"sites": {"Ga": {"Vzz_1e21_V_per_m2": 5.37, "asymmetry": 0.05, "Vzz_axis": "towards a neighbouring O", "isotope": "69Ga", "quadrupole_coupling_size_MHz": 22.2, "highest_NQR_line_MHz": 11.1}, "Ac": {"Vzz_1e21_V_per_m2": 17.9, "asymmetry": 0.6}, "Ru": {"Vzz_1e21_V_per_m2": -12.7, "asymmetry": 0.14, "isotope": "101Ru", "quadrupole_coupling_size_MHz": 141, "highest_NQR_line_MHz": 42.2}, "O": {"Vzz_1e21_V_per_m2": 6.56, "asymmetry": 0.3, "isotope": "17O", "quadrupole_coupling_size_MHz": 4.06, "highest_NQR_line_MHz": 1.2}}}, "ground_state": {"method": "r²SCAN", "program": "dft", "energy_above_hull_meV_per_atom": 42, "magnetic_order": "antiferromagnetic"}, "notes_on_the_results": {"notes": ["By Löwdin's projections, Ga's p orbital along the axis of Vzz holds 0.43 electrons, and the two across it 0.44 each on average. These counts move charge from anions to cations, so they compare only between sites with like neighbours, and to about 0.03 electron. In our tests an imbalance of under 0.2 electron followed the gradient poorly.", "The gradients are those of the magnetic state, whose order, uneven filling of the orbitals or slight distortion can give a site a gradient or an asymmetry that the structure's symmetry forbids. Where it makes a site's atoms differ, the largest is given. Vzz runs from +5.19 to +6.56 at O. An NQR line leaves out the hyperfine field of that order, which would split it.", "The remaining notes are on the crystal's structure and ground state.", "In its magnetic order, a distortion strains the crystal by up to 2.4% and shifts atoms by up to 0.08 Å, which is averaged out in the structure that is given.", "The ground state's band edges weren't searched for again with spin–orbit coupling, so its gap with that may be too wide.", "Without a U, the gap in r²SCAN of a compound with moments on an open d shell can be several times too narrow."]}, "run_times": {"this_property": ["r²SCAN single point with electric field gradients (36 atoms, 90 k-points, spin-polarised): 1.9 min on 16 vCPUs (Intel Xeon).", "r²SCAN single point (36 atoms, 90 k-points, spin-polarised): 2.0 min on 16 vCPUs (Intel Xeon).", "Together these used 62 vCPU-minutes."]}}